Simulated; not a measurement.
{"formula": "Ba3PoSe2", "space_group": "P-3m1", "property": "refractive index and optical absorption", "method": {"name": "r²SCAN with spin–orbit coupling, by independent particles, with the shift that would give HSE06's gap without the coupling, and without excitons, local fields or phonons", "program": "dft", "known_error": "In our tests it missed 15 measured gaps of compounds of Tl, Pb or Bi by 0.4 eV on average, mostly too low, and eight refractive indices were 4% too high."}, "notes": ["Each transition is smeared by 0.1 eV, which limits how well an onset is placed.", "The remaining notes are on the crystal's structure and ground state.", "Nearly all the compounds of Po from which the hull is built are copies of like elements' compounds, so a missing competing phase is likelier than usual.", "Without spin–orbit coupling, the gap in r²SCAN+rVV10 of a compound of Pb, Bi or Po can be far wider than the real one, as it is in PbTe and Bi₂Te₃.", "With spin–orbit coupling a gap in r²SCAN+rVV10 is usually too narrow, so it needn't be nearer the real one than the gap without."], "caution": "Some of these results are doubtful; see the notes after them.", "values": {"refractive_index_at_long_wavelengths": 2.33, "electronic_permittivity": 5.43, "refractive_index_at_589_nm": 2.69, "refractive_index_at_589_nm_by_polarisation": {"across c": 2.7, "along c": 2.65}, "birefringence_at_long_wavelengths": 0.009, "birefringence_at_589_nm": 0.054, "abbe_number": null, "onset_of_direct_absorption_at_1_per_μm_eV": 2.08, "onset_above_band_gap_eV": 0.59, "onset_of_direct_absorption_at_10_per_μm_eV": 2.9, "direct_absorption_at_589_nm_per_μm": 1.9, "efficiency_of_an_ideal_solar_cell_0.5_μm_thick_by_direct_absorption_percent": 13.5}, "structure": {"cell": {"a": 4.789, "c": 11.789}, "sites": [["Ba", "1a", 0, 0, 0], ["Ba", "2d", "1/3", "2/3", 0.3155], ["Po", "1b", 0, 0, 0.5], ["Se", "2d", "1/3", "2/3", 0.842]], "relaxed_in": "r²SCAN+rVV10", "starting_structure": "a guess, made by putting other elements into another crystal's structure, with its cell estimated from like compounds, by learned potentials and a fit to DFT's volumes"}, "ground_state": {"method": "r²SCAN+rVV10", "program": "dft", "energy_above_hull_meV_per_atom": 18, "magnetic_order": "none"}, "notes_on_the_results": {"notes": ["Every transition is moved up by 0.38 eV, which without the coupling would make the least direct gap 2.47 eV, as in HSE06. The coupling narrows r²SCAN's least direct gap by 0.40 eV, to 1.70 eV, which the shift makes 2.08 eV. It narrows r²SCAN's band gap by 0.60 eV, and the same change turns the 2.08 eV in HSE06 into 1.48 eV.", "The polarisations' onsets lie close together: their spread, from where one reaches 1 per μm to where all do, is 0.01 eV.", "Up to 9 eV, the mean ε₂, smoothed by 0.1 eV, has a peak of 7.1 at 6.3 eV.", "Light of 589 nm lies above the direct gap, so the index there is the real part of a complex one, which we haven't tested and which can change fast with the wavelength. The mean index rises by 0.0808 from 656 to 486 nm, for an Abbe number of 20.9, which doesn't count, since the crystal absorbs at or near those wavelengths.", "Sunlight (AM1.5G) offers 29.7 mA/cm² above the band gap of 1.48 eV, of which a film 500 nm thick on a mirror, with no reflection at its front, absorbs 12.7 by direct transitions. With only the radiative loss of a perfect absorber with that gap, a film's efficiency would be 13.5%. With so indirect a gap a real film also absorbs with a phonon's help, as silicon does, and could be far more efficient.", "Without the coupling, by the same functional and shift, absorption would reach 1 per μm at 2.47 eV, which is 0.39 eV above its band gap of 2.08 eV; the spread between polarisations would be 0.25 eV; the index at 589 nm would be 2.51; a film's efficiency would be 10.3%."]}, "run_times": {"this_property": ["r²SCAN single point, 2 runs (6 atoms): 6 s (50 k-points) and 11 s (243 k-points) on 4 vCPUs (Intel Xeon).", "r²SCAN single point with band energies, 2 runs (6 atoms, 50 k-points): 10 s (bands at 20 k-points) and 14 s (bands at 52 k-points) on 4 vCPUs (Intel Xeon).", "HSE06 single point with band energies (6 atoms, 50 k-points, bands at 2 k-points): 30 s on 16 vCPUs (Intel Xeon).", "r²SCAN+SOC single point with band energies (6 atoms, 50 k-points, with a search for the band edges over many further k-points): 85 s on 16 vCPUs (Intel Xeon).", "r²SCAN+SOC single point with independent-particle optics (6 atoms, 72 k-points, 4,608-point k-mesh for the optics, 110 empty bands): 43 min on 16 vCPUs (Intel Xeon).", "r²SCAN single point with independent-particle optics (6 atoms, 72 k-points, 4,608-point k-mesh for the optics, 55 empty bands): 2.5 min on 16 vCPUs (Intel Xeon).", "r²SCAN single point with independent-particle optics (6 atoms, 72 k-points, 55 empty bands, k·p interpolation between the k-points): 10 min on 4 vCPUs (Intel Xeon).", "Together these used 13 vCPU-hours."]}}